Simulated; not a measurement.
{"formula": "TaCoSi", "space_group": "P2_1/m", "property": "relaxed structure and formation energy", "method": {"name": "r²SCAN", "program": "dft", "known_error": "On alloys and other crystals with few anions or none in our tests, it missed measured formation enthalpies by 0.05 eV per atom and volumes by 1.5% on average. Its competing phases and elements may have used any of our builds. Put on one zero, their energies agreed within 0.13 meV per atom in nine of ten, but about one magnetic run in fifty ended in another state."}, "notes": ["A learned potential took the relaxation's first steps, and DFT finished it. No distortion of lower symmetry was looked for, except any that an order of spins or orbitals brings, so the crystal may be unstable against one.", "The values with spin–orbit coupling rest on a further run, with no atom moved. All the others leave it out.", "The hull is built from a list of measured and predicted phases of these elements, in the same method. Most of those were relaxed by a learned potential and then loosely by DFT, which in a few left the potential's cell as it was.", "In our tests the cohesive energies of 22 transition metals missed by 0.4 eV per atom on average, and a compound carries its elements' errors in proportion.", "The states at the Fermi level are averaged over about 0.1 eV.", "A label such as Ta1 counts that element's sites, in the structure's order.", "The formation energy is relative to bcc Ta, ferromagnetic fcc Co (lower in r²SCAN than its usual form) and diamond Si.", "r²SCAN puts the magnetic metals Cr, Fe and Co too low in energy beside many of their compounds, so one that has been made can seem unstable, most of all where that element is among its competing phases. In our tests, the formation energies of CoSb, Co₂P, Zr₂Co, HfCo₂, FeGe, FeSi and Cr₃Si lay about 0.1 to 0.2 eV per atom above measured ones, but those of Pt's alloys with Cr or Fe (CrPt₃, FePt, FePt₃ and Fe₃Pt) lay about as far below."], "values": {"formation_energy_eV_per_atom": -0.633, "energy_above_hull_meV_per_atom": 43, "cohesive_energy_eV_per_atom": 6.42, "band_gap_eV": 0.0, "states_at_fermi_level_per_eV_per_atom": 0.33, "unenhanced_sommerfeld_coefficient_mJ_per_K2_per_mol_of_atoms": 0.77, "density_g_per_cm3": 11.34, "volume_Å3_per_atom": 13.08, "magnetic_order": "none", "formation_energy_with_spin_orbit_eV_per_atom": -0.634, "band_gap_with_spin_orbit_eV": 0.0, "states_at_fermi_level_with_spin_orbit_per_eV_per_atom": 0.33, "dimensions_of_bonding": 3, "is_polar": false, "nearest_neighbours_Å": {"Co–Si": 2.28, "Ta–Si": 2.54}, "neighbours": {"Ta1": "5 Si (1 at 2.54, 2 at 2.60 and 2 at 2.61 Å), 7 Co at 2.67 to 2.93 Å and 3 Ta (1 at 3.16, 1 at 3.21 and 1 at 3.23 Å)", "Ta2": "5 Si (2 at 2.59, 1 at 2.60 and 2 at 2.61 Å), 5 Co (2 at 2.77, 2 at 2.88 and 1 at 2.89 Å) and 5 Ta at 3.14 to 3.30 Å", "Ta3": "5 Si (4 at 2.61 and 1 at 2.63 Å), 6 Co at 2.77 to 2.96 Å and 4 Ta (2 at 3.06, 1 at 3.21 and 1 at 3.30 Å)", "Co1": "4 Si (1 at 2.30 and 3 at 2.32 Å), 3 Co (1 at 2.55 and 2 at 2.65 Å) and 5 Ta (2 at 2.77, 1 at 2.79 and 2 at 2.82 Å) [distorted cuboctahedron]", "Co2": "4 Si (2 at 2.28, 1 at 2.30 and 1 at 2.36 Å), 2 Co at 2.67 Å and 6 Ta at 2.67 to 2.89 Å [distorted cuboctahedron]", "Co3": "4 Si (1 at 2.31, 2 at 2.35 and 1 at 2.39 Å), 1 Co at 2.55 Å and 7 Ta (2 at 2.77, 4 at 2.93 and 1 at 2.96 Å)", "Si1": "5 Co (1 at 2.30, 2 at 2.32 and 2 at 2.35 Å) and 4 Ta (1 at 2.54, 2 at 2.61 and 1 at 2.63 Å)", "Si2": "3 Co (1 at 2.31, 1 at 2.32 and 1 at 2.36 Å) and 6 Ta (2 at 2.60 and 4 at 2.61 Å)", "Si3": "4 Co (2 at 2.28, 1 at 2.30 and 1 at 2.39 Å) and 5 Ta (2 at 2.59, 1 at 2.60 and 2 at 2.61 Å)"}, "shortest_distances_of_other_pairs_Å": {"Si–Si": 3.54}, "lowest_mixture_of_other_formulas": [{"formula": "Ta6Co16Si7", "space_group": "Fm-3m", "share_of_atoms": 0.483, "formation_energy_eV_per_atom": -0.483, "structure_is_from": "the Materials Project"}, {"formula": "Ta5Si3", "space_group": "I4/mcm", "share_of_atoms": 0.267, "formation_energy_eV_per_atom": -0.669, "structure_is_from": "the Materials Project"}, {"formula": "Ta4Co4Si7", "space_group": "I4/mmm", "share_of_atoms": 0.25, "formation_energy_eV_per_atom": -0.582, "structure_is_from": "the Materials Project"}], "energy_above_that_mixture_meV_per_atom": -76}, "structure": {"cell": {"a": 6.14, "b": 3.646, "c": 10.516, "beta": 90.08}, "sites": [["Ta", "2e", 0.0146, 0.25, 0.2044], ["Ta", "2e", 0.5202, 0.25, 0.1209], ["Ta", "2e", 0.6534, 0.25, 0.4252], ["Co", "2e", 0.0091, 0.25, 0.5911], ["Co", "2e", 0.1417, 0.25, 0.9577], ["Co", "2e", 0.6448, 0.25, 0.7065], ["Si", "2e", 0.2251, 0.25, 0.4124], ["Si", "2e", 0.276, 0.25, 0.7479], ["Si", "2e", 0.7716, 0.25, 0.9218]], "relaxed_in": "r²SCAN", "before_relaxation": {"source": "a calculated one from the Alexandria database", "space_group": "P2_1/m", "cell": {"a": 6.189, "b": 3.671, "c": 10.6, "beta": 90.11}, "sites": [["Ta", "2e", 0.0154, 0.25, 0.2052], ["Ta", "2e", 0.5213, 0.25, 0.1205], ["Ta", "2e", 0.6535, 0.25, 0.4248], ["Co", "2e", 0.009, 0.25, 0.5911], ["Co", "2e", 0.1432, 0.25, 0.9581], ["Co", "2e", 0.6438, 0.25, 0.7062], ["Si", "2e", 0.2264, 0.25, 0.4129], ["Si", "2e", 0.2753, 0.25, 0.7482], ["Si", "2e", 0.7713, 0.25, 0.9211]]}}, "notes_on_the_results": {"notes": ["The crystal lies 43 meV per atom above another structure of this formula, one from the Materials Project in space group Pnma. That structure has a formation energy of −0.676 eV per atom and 13.0 Å³ per atom, and is listed with 12 atoms in its primitive cell. On its own mesh of k-points, that structure's gap is zero in r²SCAN. The Materials Project or the COD lists a sample in that space group.", "No lower state came from starting with parallel or opposed spins."]}, "run_times": {"relaxation_and_ground_state": ["The learned potential PET-OMat, first guess at the structure, which DFT may not use (18 atoms): 10 s on 4 vCPUs (AMD EPYC).", "r²SCAN single point (18 atoms, 40 k-points, spin-polarised): 24 s on 4 vCPUs (Intel Xeon).", "r²SCAN single point, 16 runs: from 7 s (18 atoms, 144 k-points, light settings) to 65 s (36 atoms, 72 k-points, spin-polarised, light settings) on 16 vCPUs, summing to 6.8 min.", "r²SCAN relaxation (18 atoms, 160 k-points, 5 steps): 12 s on 16 vCPUs (Intel Xeon).", "r²SCAN single point with band energies (18 atoms, 192 k-points, bands at 284 k-points): 37 s on 16 vCPUs (Intel Xeon).", "r²SCAN single point with density of states (18 atoms, 80 k-points, 640-point k-mesh for the density of states): 20 s on 16 vCPUs (Intel Xeon).", "r²SCAN+SOC single point with density of states (18 atoms, 80 k-points, 640-point k-mesh for the density of states): 94 s on 16 vCPUs (Intel Xeon).", "Together these used 2.6 vCPU-hours."]}}